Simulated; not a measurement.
{"formula": "Ca2Au2Al", "space_group": "C2/m", "property": "optical response and colour of a metal", "method": {"name": "r²SCAN", "program": "dft", "known_error": "In our tests on 21 metals, its reflectance near 633 nm missed the measured one by 4 percentage points in the median, but by 19 to 28 in copper, TiN and AuAl₂, and in an earlier test by 38 in VN."}, "notes": ["The spectrum is that of independent particles, without local fields or spin–orbit coupling. The free electrons' damping isn't calculated, but taken as 0.1 eV. The transitions between bands are smeared by 0.1 eV, and their lifetimes, which would smooth peaks and dips, are left out.", "A reflectance is a flat surface's at normal incidence, and the colour is that of its mirror reflection in daylight. They and ε are means over polarisations. The film is free-standing and has that mean ε, and the sunlight is AM1.5G. The sphere is far smaller than the wavelength, and a value for a range is a mean over photon energy.", "r²SCAN puts the filled d bands of Au too high, so any transitions from them begin too low, in a true metal by some tenths of an eV.", "The lowest plasmon is taken as the first energy at which ε₁ rises through zero with an ε₂ under 2, or under 5 if that zero is sharp. The strongest peak of energy loss can lie far higher. Over 8 eV ε₁ often grazes zero, so the plasmon can be many eV wide, and another zero could have counted. Its energy hasn't been tested against measurement."], "values": {"unscreened_plasma_energy_of_free_electrons_eV": 3.71, "least_unscreened_plasma_energy_over_polarisations_eV": 2.8, "polarisation_of_plasmon_and_onset": "in the direction in which the crystal conducts best", "lowest_plasmon_eV": 9.33, "interband_onset_eV": null, "reflectance_percent": {"450 nm": 57, "550 nm": 64, "633 nm": 67, "650 nm": 68}, "permittivity_at_633_nm": {"ε1": -10, "ε2": 12}, "interband_ε2": {"0.5 eV": 92, "0.75 eV": 53, "1 eV": 32, "1.25 eV": 22, "1.5 eV": 19, "2 eV": 12, "3 eV": 5.7, "5 eV": 5.0}, "plasmonic_quality_−ε1/ε2_at_633_nm": 0.83, "colour_CIELAB": {"L*": 84, "a*": 0, "b*": 6, "C*": 6}, "sunlight_absorbed_by_an_opaque_piece_percent": 32, "daylight_through_a_10_nm_film_percent": 36, "width_of_hyperbolic_range_eV": 0.0, "absorption_of_a_small_sphere_in_water_um2_per_um3": {"400 to 700 nm": 30, "700 to 1350 nm": 5.0}, "mean_interband_ε2_from_800_to_2500_nm": 39}, "structure": {"cell": {"a": 11.176, "b": 4.411, "c": 10.835, "beta": 118.81}, "sites": [["Ca", "4i", 0.0045, 0, 0.1707], ["Ca", "4i", 0.1876, 0, 0.6075], ["Au", "4i", 0.3515, 0, 0.9315], ["Au", "4i", 0.4886, 0, 0.6261], ["Al", "4i", 0.2808, 0, 0.133]], "relaxed_in": "r²SCAN", "starting_structure": "a calculated one from the Alexandria database"}, "ground_state": {"method": "r²SCAN", "program": "dft", "energy_above_hull_meV_per_atom": 43, "magnetic_order": "none"}, "notes_on_the_results": {"notes": ["The free electrons' plasma energy is 3.71 eV (4.1 along b, 4.1 nearly perpendicular to the ab plane and 2.8 at 10° from a). The plasmon is given for light polarised in the direction in which the crystal conducts best. That polarisation's ε₁ first rises through zero at 3.82 eV, but with an ε₂ of 2.7 that is too damped to count as a plasmon. With such a loss a zero counts only if its width is under a fifth of its energy, and this one's width is 1.15 eV. The lowest zero that is sharp, or has little loss, is the plasmon at 9.33 eV.", "Up to 8 eV, the mean ε₂ of the transitions between bands has a local peak of 5.3 at 5.6 eV. For light polarised in the direction in which the crystal conducts best, the ε₂ of the transitions between bands is already over 1 at 0.3 eV, the lowest energy that is looked at, so no onset is given. A clear window, in which it stays under 1 just above the plasmon, is looked for only where the plasmon lies under 5 eV.", "At 633 nm, depending on the polarisation, the reflectance runs from 64 to 69%, a contrast of 5 points.", "Between 0.5 and 5 eV, a small sphere of it in water absorbs with its most prominent peak at 3.57 eV, where its cross-section for each volume is 100 μm² per μm³ and ε is −3.2 + 2.9i for the polarisation that absorbs most. The sphere's plasmon needs ε₁ near −3.5 and a small ε₂.", "From 3.83 eV to 4.26 eV, ε₁ is negative for one polarisation and positive for another, and that is the widest of several such stretches. But to count as hyperbolic it has to be larger in size than ε₂ in both, and no such range is 0.05 eV wide. Within that stretch it comes nearest at 4.04 eV, where ε is −0.84 + 2.6i at 49° from c and 0.94 + 2.9i along b."]}, "run_times": {"this_property": ["r²SCAN single point with independent-particle optics (10 atoms, 288 k-points, 144-point k-mesh for the optics, 149 bands, k·p interpolation between the k-points): 26 s on 16 vCPUs (AMD EPYC)."]}}